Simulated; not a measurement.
{"formula": "HfCuAg", "space_group": "P4/nmm", "property": "relaxed structure and formation energy", "method": {"name": "r²SCAN", "program": "dft", "known_error": "On alloys and other crystals with few anions or none in our tests, it missed measured formation enthalpies by 0.05 eV per atom and volumes by 1.5% on average. Its competing phases and elements may have used any of our builds. Put on one zero, their energies agreed within 0.13 meV per atom in nine of ten, but about one magnetic run in fifty ended in another state."}, "notes": ["A learned potential took the relaxation's first steps, and DFT finished it. No distortion of lower symmetry was looked for, except any that an order of spins or orbitals brings, so the crystal may be unstable against one.", "The values with spin–orbit coupling rest on a further run, with no atom moved and the spins started along c. All the others leave it out.", "The hull is built from a list of measured and predicted phases of these elements, in the same method. Most of those were relaxed by a learned potential and then loosely by DFT, which in a few left the potential's cell as it was.", "In our tests the cohesive energies of 22 transition metals missed by 0.4 eV per atom on average, and a compound carries its elements' errors in proportion.", "The states at the Fermi level are averaged over about 0.1 eV.", "The formation energy is relative to hcp Hf, fcc Cu and fcc Ag.", "Our list of phases has no other structure of this formula, so none was compared."], "caution": "Some of these results are doubtful; see the notes after them.", "structure": {"origin_choice": 2, "cell": {"a": 3.387, "c": 8.731}, "sites": [["Hf", "2c", 0.25, 0.25, 0.2318], ["Cu", "2c", 0.25, 0.25, 0.9286], ["Ag", "2c", 0.25, 0.25, 0.5836]], "relaxed_in": "r²SCAN", "before_relaxation": {"source": "a calculated one from the Open Quantum Materials Database", "space_group": "P4/nmm", "origin_choice": 2, "cell": {"a": 3.412, "c": 8.742}, "sites": [["Hf", "2c", 0.25, 0.25, 0.2324], ["Cu", "2c", 0.25, 0.25, 0.928], ["Ag", "2c", 0.25, 0.25, 0.5848]]}}, "values": {"formation_energy_eV_per_atom": -0.029, "energy_above_hull_meV_per_atom": 101, "cohesive_energy_eV_per_atom": 4.4, "band_gap_eV": 0.0, "states_at_fermi_level_per_eV_per_atom": 0.33, "unenhanced_sommerfeld_coefficient_mJ_per_K2_per_mol_of_atoms": 0.79, "density_g_per_cm3": 11.6, "volume_Å3_per_atom": 16.69, "magnetic_order": "ferromagnetic", "kind_of_order_is_decided_in_this_method": false, "net_moment_μB_per_formula_unit": 0.34, "formation_energy_with_spin_orbit_eV_per_atom": -0.031, "band_gap_with_spin_orbit_eV": 0.0, "states_at_fermi_level_with_spin_orbit_per_eV_per_atom": 0.34, "dimensions_of_bonding": 3, "is_polar": false, "nearest_neighbours_Å": {"Hf–Cu": 2.65, "Ag–Ag": 2.8}, "neighbours": {"Hf": "5 Cu (1 at 2.65 and 4 at 2.77 Å), 5 Ag (4 at 2.89 and 1 at 3.07 Å) and 4 Hf at 3.39 Å", "Cu": "5 Hf (1 at 2.65 and 4 at 2.77 Å), 4 Cu at 2.70 Å and 1 Ag at 3.01 Å", "Ag": "4 Ag at 2.80 Å, 5 Hf (4 at 2.89 and 1 at 3.07 Å) and 1 Cu at 3.01 Å"}, "lowest_mixture_of_other_formulas": [{"formula": "HfAg", "space_group": "P4/nmm", "share_of_atoms": 0.5, "formation_energy_eV_per_atom": -0.11, "structure_is_from": "the Materials Project"}, {"formula": "HfCu4Ag", "space_group": "F-43m", "share_of_atoms": 0.5, "formation_energy_eV_per_atom": -0.15, "structure_is_by_analogy": true}], "energy_above_that_mixture_meV_per_atom": 101}, "notes_on_the_results": {"notes": ["The magnetic order is undecided, since the lowest states are too close to rank with confidence. DFT often gives a metal weak moments that the real one lacks, so this one's may not be real."]}, "run_times": {"relaxation_and_ground_state": ["The learned potential PET-MAD, first guess at the structure, which DFT may not use (6 atoms): 13 s on 4 vCPUs (AMD EPYC).", "r²SCAN single point, 10 runs: from 8 s (6 atoms, 100 k-points, spin-polarised) to 3.0 min (12 atoms, 192 k-points, spin-polarised, light settings) on 4 vCPUs (Intel Xeon), summing to 7.0 min.", "r²SCAN single point, 2 runs (12 atoms, spin-polarised): 30 s (192 k-points, light settings) and 35 s (484 k-points) on 16 vCPUs.", "r²SCAN relaxation, 2 runs (spin-polarised): 10 s (6 atoms, 384 k-points, 6 steps) and 42 s (12 atoms, 484 k-points, 4 steps) on 16 vCPUs (Intel Xeon).", "r²SCAN single point with band energies (6 atoms, 968 k-points, bands at 205 k-points, spin-polarised): 18 s on 16 vCPUs (Intel Xeon).", "r²SCAN single point with density of states (6 atoms, 216 k-points, 1,728-point k-mesh for the density of states, spin-polarised): 31 s on 4 vCPUs (Intel Xeon).", "r²SCAN+SOC single point with density of states (6 atoms, 216 k-points, 1,728-point k-mesh for the density of states): 35 s on 16 vCPUs (Intel Xeon).", "Together these used 76 vCPU-minutes."]}}